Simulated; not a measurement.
{"formula": "HoIr2", "space_group": "Fd-3m", "property": "relaxed structure and ground state", "method": {"name": "PBEsol", "program": "VASP 6.6.1", "in_general": "The crystal is relaxed with density functional theory in VASP, a plane-wave PAW code, using PBEsol, a GGA functional, with spin. DFT starts from a learned potential's guess (PET-MAD or PET-OMat) where that lies near the starting structure, and from the starting structure too where the guess goes far. A few collinear magnetic orders are tried wherever a moment survives, and the relaxation keeps the starting symmetry unless such an order lowers it. All this is at 0 K, for perfectly ordered crystals, without zero-point energy, spin–orbit coupling, a Hubbard U or long-range dispersion forces. VASP gives the energies, forces and stresses, and our own optimiser moves the atoms and the cell, with the stress corrected for the finite cutoff.", "caveats": ["Holding 4f in the core can leave false steps in formation energy against La and Lu, which keep it in the valence. We haven't measured them in PBEsol. A frozen 4f shell overstates the lanthanides' contraction. In our r²SCAN tests against measured cells, insulators' volumes were typically 2% too large with Pr or Nd and 1 to 2% too small with Dy to Tm, against 0.5% too large with Y, La or Lu.", "Our PAW files hold the 4f electrons of Ho in the core, as those of a trivalent ion, so its 4f moments and levels are left out unless a method treats that shell by name."]}, "notes": ["Ho is calculated as trivalent, with its 4f electrons held in the core, so their moment and levels are left out.", "Holding 4f in the core can leave false steps in formation energy against La and Lu, which keep it in the valence. We haven't measured them in PBEsol. A frozen 4f shell overstates the lanthanides' contraction. In our r²SCAN tests against measured cells, insulators' volumes were typically 2% too large with Pr or Nd and 1 to 2% too small with Dy to Tm, against 0.5% too large with Y, La or Lu."], "structure": {"origin_choice": 2, "cell": {"a": 7.467}, "sites": [["Ho", "8a", 0.125, 0.125, 0.125], ["Ir", "16d", 0.5, 0.5, 0.5]], "relaxed_in": "PBEsol", "starting_structure": "a measured one from the Crystallography Open Database", "before_relaxation": {"space_group": "Fd-3m", "origin_choice": 2, "cell": {"a": 7.503}, "sites": [["Ho", "8a", 0.125, 0.125, 0.125], ["Ir", "16d", 0.5, 0.5, 0.5]]}}, "values": {"volume_Å3_per_atom": 17.35, "density_g_per_cm3": 17.53, "formation_energy_eV_per_atom": -0.808, "band_gap_eV": 0.0, "magnetic_order_without_4f_moments": "none"}, "measured": ["Measured at an unlisted temperature: a = 7.503 Å (Felcher and Koehler, Physical Review 131, 1518, 1963; COD 1523599). The relaxed volume is 1.4% smaller."], "notes_on_the_results": {"notes": ["Relaxed HoIr₂: space group Fd-3m, 6 atoms in the primitive cell, 17.35 Å³ per atom, 17.53 g/cm³", "Neighbours: Ho has 12 Ir at 3.10 Å and 4 Ho at 3.23 Å. Ir has 6 Ir at 2.64 Å and 6 Ho at 3.10 Å [icosahedron].", "Formation energy: −0.808 eV per atom, from hcp Ho (space group P6_3/mmc) and fcc Ir (space group Fm-3m).", "Magnetism: no moments. No lower state came from starting with parallel spins. Ho's 4f moment is left out, since its 4f electrons are held in the core.", "Band gap (PBEsol): none, so it is a metal. The density of states at the Fermi level, averaged over about 0.1 eV, is 0.53 per eV per atom."]}, "run_times": {"this_calculation": ["VASP, PBEsol single point, 4 runs (6 atoms): from 12 s (6×6×6 k-mesh, light settings) to 77 s (4×4×4 k-mesh, spin-polarised, light settings) on 16 vCPUs (AMD EPYC), summing to 2.3 min.", "The learned potential PET-OMat, finite-difference Hessian to precondition DFT's relaxation (6 atoms): 8 s on 4 vCPUs (Intel Xeon).", "VASP, PBEsol relaxation (6 atoms, 6×6×6 k-mesh, 3 steps): 31 s on 16 vCPUs (AMD EPYC).", "VASP, PBEsol single point with band energies (6 atoms, 432 k-points, bands at 45 k-points): 27 s on 16 vCPUs (AMD EPYC).", "Together these used 53 vCPU-minutes."]}}